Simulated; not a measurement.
{"formula": "K4BiF", "space_group": "Cmcm", "property": "orbital make-up of the electronic states", "method": {"name": "r²SCAN+rVV10, with Löwdin's projections of the states", "program": "our DFT code", "known_error": "In our tests on 61 crystals, our DFT code and VASP agreed within 0.05 eV on a centre and 1 point on a share nine times in ten, but another choice of orbitals often changes a share by 10 to 60% of itself, and typically moves a centre by 0.1 eV, or by 0.3 for an early metal's d and 0.7 for a metal's p."}, "notes": ["Our DFT code projects the states on free atoms' orbitals, made orthogonal by Löwdin's method, and our own script averages over energy, so counts and shares are approximate.", "A shell's centre is the mean energy of the middle 80% of its filled states, over all its element's atoms, and its marks are the means around their 10% and 90% points. Its count includes its share of the bonds, so a formally empty shell has one too.", "What a shell has below the lowest energy that is counted, as in the 2s bands of N, O and F, is left out, so its count can be short.", "Energies are from the valence-band top, and states are counted down to −12 eV, or −17 for K 3p and Bi 6s. A shell may have gaps between its marks, so its centre is a mean and needn't be a level. Weight in a distant band can pull a mark far out, and the centre too.", "The shares of the highest filled and the lowest empty state are means over any states that are degenerate with them. Those within 0.3 eV can differ, since a flatter band nearby can outweigh that state.", "These states are calculated without spin–orbit coupling, which would split Bi 6p, and could mix or swap the make-up of the band edges.", "The remaining notes are on the crystal's structure and ground state.", "The ground state's two gaps alone don't show whether spin–orbit coupling has inverted the bands.", "Without spin–orbit coupling, the gap in r²SCAN+rVV10 of a compound of Pb, Bi or Po can be far wider than the real one, as it is in PbTe and Bi₂Te₃.", "With spin–orbit coupling a gap in r²SCAN+rVV10 is usually too narrow, unless the bands are inverted, so it needn't be nearer the real one than the gap without."], "caution": "Some of these results are doubtful; see the notes after them.", "values": {"filled_shells": {"K 3p": {"electrons_per_atom": 6.0, "centre_eV": -15.01, "lower_mark_eV": -15.2, "upper_mark_eV": -14.8}, "Bi 6s": {"electrons_per_atom": 1.8, "centre_eV": -9.13, "lower_mark_eV": -9.2, "upper_mark_eV": -9.1}, "Bi 6p": {"electrons_per_atom": 4.7, "centre_eV": -0.55, "lower_mark_eV": -1.0, "upper_mark_eV": -0.2}, "F 2p": {"electrons_per_atom": 5.8, "centre_eV": -5.45, "lower_mark_eV": -5.6, "upper_mark_eV": -5.3}}, "shares_within_0.3_eV_of_the_valence_band_top_percent": {"Bi 6p": 92, "the rest": 8}, "shares_within_0.3_eV_of_the_conduction_band_bottom_percent": {"Bi 6s": 14, "Bi 6p": 13, "the rest": 72}, "shares_of_the_highest_filled_state_percent": {"Bi 6p": 96, "the rest": 4}, "shares_of_the_lowest_empty_state_percent": {"Bi 6s": 17, "Bi 6p": 2, "the rest": 81}}, "structure": {"cell": {"a": 5.78, "b": 18.428, "c": 7.475}, "sites": [["K", "4a", 0, 0, 0], ["K", "4c", 0, 0.4239, 0.25], ["K", "8f", 0, 0.1893, 0.5017], ["Bi", "4c", 0, 0.6259, 0.25], ["F", "4c", 0, 0.9058, 0.25]], "relaxed_in": "r²SCAN+rVV10", "starting_structure": "a calculated one from the Alexandria database"}, "ground_state": {"method": "r²SCAN+rVV10", "program": "our DFT code", "energy_above_hull_meV_per_atom": 11, "magnetic_order": "none"}, "notes_on_the_results": {"notes": ["The highest energy at which K 3p holds most of the states is −14.73 eV, and the next band begins 5.50 eV above that.", "The rest of the states lies in shells that aren't named, such as most elements' outer s, or in no orbital, as between the atoms. At the conduction-band bottom it is so large that the named shells are a poor description. Most metals' empty p shells aren't projected on, so their neighbours' counts and shares take in part of that weight."]}, "run_times": {"this_property": ["Our DFT code, r²SCAN+rVV10 single point with density of states (12 atoms, 144 k-points, 800-point k-mesh for the density of states): 27 s on 16 vCPUs (AMD EPYC)."]}}